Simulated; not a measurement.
{"formula": "PtP2O6F2", "space_group": "P-3", "property": "relaxed structure and formation energy", "method": {"name": "r²SCAN+rVV10", "program": "our DFT code", "known_error": "On layered crystals in our tests, it missed measured formation enthalpies by 0.08 eV per atom and volumes by 1.9% on average. Its competing phases and elements may have used any of our builds. Put on one zero, their energies agreed within 0.13 meV per atom in nine of ten, but about one magnetic run in fifty ended in another state."}, "notes": ["A learned potential took the relaxation's first steps, and DFT finished it. No distortion of lower symmetry was looked for, except any that an order of spins or orbitals brings, so the crystal may be unstable against one.", "The values with spin–orbit coupling rest on a further run, with no atom moved. All the others leave it out. In our tests on six compounds, our DFT code and VASP differed by 0.01 eV per atom on average in the coupling's effect on the formation energy.", "The hull is built from a list of measured and predicted phases of these elements, in the same method. Most of those were relaxed by a learned potential and then loosely by DFT, which in a few left the potential's cell as it was.", "In our tests the cohesive energies of 22 transition metals missed by 0.4 eV per atom on average, and a compound carries its elements' errors in proportion.", "The formation energy is relative to fcc Pt, black P (measured enthalpies usually start from red P or else from white P, which lies higher), O₂ molecules and F₂ molecules.", "Our list of phases has no other structure of this formula, so none was compared.", "In our tests on compounds of Rh, Ir, Pd, Pt or Au with oxygen or a halogen, the gap in r²SCAN+rVV10 was typically 30 to 50% narrower than HSE06's, which may itself be too wide."], "values": {"formation_energy_eV_per_atom": -1.999, "energy_above_hull_meV_per_atom": 0, "cohesive_energy_eV_per_atom": 4.92, "band_gap_eV": 2.96, "gap_is_direct": false, "least_direct_gap_eV": 3.01, "density_g_per_cm3": 4.8, "volume_Å3_per_atom": 12.3, "magnetic_order": "none", "formation_energy_with_spin_orbit_eV_per_atom": -2.01, "band_gap_with_spin_orbit_eV": 2.93, "least_direct_gap_with_spin_orbit_eV": 2.97, "dimensions_of_bonding": 2, "is_polar": false, "nearest_neighbours_Å": {"P–O": 1.52, "P–F": 1.54, "Pt–O": 1.99}, "neighbours": {"Pt": "6 O at 1.99 Å [PtO₆ octahedron]", "P": "3 O at 1.52 Å and 1 F at 1.54 Å", "O": "1 P at 1.52 Å and 1 Pt at 1.99 Å (P–O–Pt 130°)", "F": "1 P at 1.54 Å"}, "lowest_mixture_of_other_formulas": [{"formula": "PtP2O7", "space_group": "P2_1/c", "share_of_atoms": 0.727, "formation_energy_eV_per_atom": -1.803, "structure_is_from": "the Materials Project"}, {"formula": "PF5", "space_group": "P6_3/mmc", "share_of_atoms": 0.218, "formation_energy_eV_per_atom": -2.827, "structure_is_from": "the Materials Project"}, {"formula": "PtO2", "space_group": "Pnnm", "share_of_atoms": 0.054, "formation_energy_eV_per_atom": -0.671, "structure_is_from": "the Materials Project"}], "energy_above_that_mixture_meV_per_atom": -34}, "structure": {"cell": {"a": 4.797, "c": 6.79}, "sites": [["Pt", "1a", 0, 0, 0], ["P", "2d", "1/3", "2/3", 0.2314], ["O", "6g", 0.0373, 0.3489, 0.1751], ["F", "2d", "1/3", "2/3", 0.4581]], "relaxed_in": "r²SCAN+rVV10", "before_relaxation": {"source": "a calculated one from the Alexandria database", "space_group": "P-3", "cell": {"a": 4.904, "c": 7.36}, "sites": [["Pt", "1a", 0, 0, 0], ["P", "2d", "1/3", "2/3", 0.2144], ["O", "6g", 0.044, 0.35, 0.1634], ["F", "2d", "1/3", "2/3", 0.4265]]}}, "notes_on_the_results": {"notes": ["Through its 6 O, Pt shares corners with 6 P. Through its 3 O and 1 F, P shares corners with 3 Pt.", "The strongest bonds, judged by their lengths, form layers, and the shortest contact between those is F–F at 2.83 Å.", "No moments survive from a start with parallel spins.", "The band gap is indirect, from a point near k = (0.44, −0.29, 0.24) to a point near k = (0.28, −0.12, 0.4). At their nearest, the two edges' k-points lie 0.29 Å⁻¹ apart. The least direct gap lies at a point near k = (0.39, −0.19, 0.32). Here k is in the reciprocal axes of the conventional cell."]}, "run_times": {"relaxation_and_ground_state": ["The learned potential PET-MAD, first guess at the structure, which DFT may not use (11 atoms): 16 s on 4 vCPUs (Intel Xeon).", "Our DFT code, r²SCAN+rVV10 single point, 2 runs (11 atoms): 7 s (48 k-points) and 12 s (81 k-points, spin-polarised) on 4 vCPUs (AMD EPYC).", "Our DFT code, r²SCAN+rVV10 relaxation, 2 runs (11 atoms): 9 s (294 k-points, 2 steps) and 10 s (81 k-points, 9 steps) on 16 vCPUs (AMD EPYC).", "Our DFT code, r²SCAN+rVV10 single point with band energies (11 atoms, 81 k-points, bands at 90 k-points): 5 s on 16 vCPUs (AMD EPYC).", "Our DFT code, r²SCAN+rVV10 single point with band energies, 2 runs (11 atoms, 81 k-points): 6 s (bands at 60 k-points) and 9 s (bands at 30 k-points) on 4 vCPUs (AMD EPYC).", "Our DFT code, r²SCAN+rVV10+SOC single point with band energies (11 atoms, 48 k-points, bands at 13 k-points): 7 s on 16 vCPUs (AMD EPYC).", "Together these used 12 vCPU-minutes."]}}